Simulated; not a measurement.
{"formula": "Ba4Sb2O", "space_group": "I4/mmm", "property": "point defect", "of": {"defect": "O vacancy"}, "method": {"name": "DD-RSH-CAM supercell at one k-point, with the atoms held where r²SCAN+rVV10 left them after a search in PBEsol, and corrected for its size", "program": "Our DFT code for the hybrid's energies, with VASP 6.6.1 for the search and the defect's orbitals, our DFT code for the band gap and the permittivities, our DFT code for the step to the valence-band top, and pydefect 0.10.1 for the correction", "known_error": "Seven anion vacancies' levels were 0.2 eV from measured ones on average. Any check of this hybrid's levels against measurement, here or in the notes, used r²SCAN's step from the supercell's highest filled level to the valence-band top. None was repeated with the hybrid's own step, which is used here. That step is calculated in our DFT code. Those checks against measurement, and any on this hybrid's levels in the notes, took its energies from VASP, and weren't repeated with our DFT code's, which are used here."}, "notes": ["Charges from +2 to 0 were calculated, in a supercell of 56 atoms whose images lie 10.5 Å apart. There, at one mean-value k-point, away from Γ, VASP relaxed five defect structures with PBEsol, and then, with r²SCAN+rVV10, the best at each charge that the defect held. A relaxation stops, often at its first step in the second functional, once it is predicted to gain under 4 meV more in the first or 8 meV in the second, and that gain is counted. One that runs out of steps may have up to 50 meV left. The size correction (after Kumagai and Oba) uses a static permittivity taken as 25 to over 200 by axis. In our DFT code's perturbation theory with r²SCAN a polar vibration is imaginary, at 81i cm⁻¹, so the crystal has no static permittivity of its own, and that vibration is taken as real and very soft.", "In our tests on nine oxides of Zn, Cd or main-group metals, DD-RSH-CAM's gap was always wider than the measured one, by 0.7 eV on average. So this gap may be too wide, and levels may lie nearer one edge or both than is given.", "The remaining notes are on the crystal's structure and ground state.", "Without spin–orbit coupling, a narrow gap in r²SCAN+rVV10 of a compound of Sb, Te, Hg or Tl can be too wide as well as too narrow.", "With spin–orbit coupling a gap in r²SCAN+rVV10 is usually too narrow, so it needn't be nearer the real one than the gap without."], "caution": "Some of these results are doubtful; see the notes after them.", "structure": {"cell": {"a": 5.247, "c": 18.236}, "sites": [["Ba", "4c", 0, 0.5, 0], ["Ba", "4e", 0, 0, 0.1704], ["Sb", "4e", 0, 0, 0.3623], ["O", "2a", 0, 0, 0]], "relaxed_in": "r²SCAN+rVV10", "starting_structure": "a calculated one from the Materials Project"}, "values": {"host_band_gap_eV": 1.26, "stable_charges": [2, 1, 0], "further_charges_may_be_stable": true, "transition_levels": [{"charges": "+2/+1", "above_valence_band_eV": 0.37, "below_conduction_band_eV": 0.89}, {"charges": "+1/0", "above_valence_band_eV": null, "below_conduction_band_eV": null}]}, "ground_state": {"method": "r²SCAN+rVV10", "program": "our DFT code", "energy_above_hull_meV_per_atom": 0, "magnetic_order": "none"}, "notes_on_the_results": {"notes": ["The perfect crystal gains by a distortion that a defect or a carrier set off in another calculation, so it is probably unstable at 0 K, and these numbers are for the undistorted form.", "VASP then ran DD-RSH-CAM on three of the defect's structures and on the perfect cell, with the atoms held. Those are the states that were stable in r²SCAN or might become so, and the hybrid hasn't tested any other charge. The valence-band top is the perfect cell's highest level, moved by DD-RSH-CAM's own step from its k-point to the true top, and the gap of 1.3 eV is DD-RSH-CAM's by our DFT code. These values leave out spin–orbit coupling, which narrows the ground state's gap by 0.19 eV. The step from the perfect cell's highest filled level to the valence-band top is 0.32 eV, by two DD-RSH-CAM runs in our DFT code on r²SCAN+rVV10's structures: the perfect supercell at its one k-point, and the crystal's own cell on a k-mesh. Having only one k-point shifts that level, usually downwards through the exact exchange, and counting the step from it cancels that error. DD-RSH-CAM's share of exact exchange falls from 100% at short range to 12% at long range, which is the inverse of the crystal's electronic permittivity, and is half way between at 0.4 Å. Our DFT code then ran each of VASP's DD-RSH-CAM supercells again, with its own PAW files, starting from VASP's spins, and sought no other spin. The hybrid's energies and forces, the potentials for its size corrections and the perfect cell's levels are all our DFT code's. VASP's runs give only the shapes and heights of the defect's orbitals, which decide whether a state counts, and the atoms' shares of the spin.", "As the Fermi level rises through the gap, the defect's charge goes from +2 to +1, then 0. (+2/+1) lies 0.37 eV above the valence-band top and 0.89 eV below the conduction-band bottom. (+1/0) isn't settled: at a charge of 0, a further electron may well be held like the one before it, but this method can't show by how much. It isn't known whether the defect can turn negative.", "Counting from the valence-band top, the study from r²SCAN+rVV10's energies, in HSE06's gap of 1.2 eV, has (+2/+1) at 0.20 eV; (+1/0) not settled. That puts (+2/+1) 0.95 eV below HSE06's conduction-band bottom.", "At a charge of +2, its 6 nearest Ba (at first 2.62 to 3.11 Å away) move about 0.2 Å outwards. At a charge of +1, with one unpaired electron and 96% of the atoms' spin on six Ba and two O, its 6 nearest Ba (at first 2.62 to 3.11 Å away) move about 0.1 Å outwards.", "These further numbers aren't settled. By DD-RSH-CAM's own states, at +2, +1 and 0, (+1/0) lies 0.33 eV inside the conduction band.", "Another form of this crystal is 4 meV per atom lower, so this one may be unstable to a distortion that this supercell can't hold."]}, "run_times": {"this_property": ["Our DFT code, r²SCAN DFPT permittivity and Born charges with their ground state (7 atoms, 100 k-points, 600-point k-mesh for the density and further k-points of its own for the field's response): 31 s on 16 vCPUs (AMD EPYC).", "Our DFT code, RPA@r²SCAN dielectric matrix at one q-point with its ground state (7 atoms, 9 k-points, 1,047 empty bands, 150 eV screening cutoff): 38 s on 16 vCPUs (Intel Xeon).", "Our DFT code, DD-RSH-CAM single point (7 atoms, 75 k-points): 58 s on 16 vCPUs (Intel Xeon).", "Our DFT code, DD-RSH-CAM's screened stand-in single point with band energies (7 atoms, 75 k-points, bands at 3 k-points): 3.0 min on 16 vCPUs (Intel Xeon).", "Our DFT code, r²SCAN single point, 2 runs (7 atoms): 7 s (36 k-points) and 10 s (147 k-points) on 4 vCPUs (AMD EPYC).", "Our DFT code, r²SCAN single point with band energies, 4 runs (7 atoms, 36 k-points): from 7 s (bands at 12 k-points) to 15 s (bands at 50 k-points) on 4 vCPUs (AMD EPYC), summing to 37 s.", "Our DFT code, HSE06 single point with band energies (7 atoms, 75 k-points, bands at 3 k-points): 43 s on 16 vCPUs (AMD EPYC).", "Our DFT code, r²SCAN single point with band energies (7 atoms, 72 k-points, bands at 4 k-points): 5 s on 4 vCPUs (AMD EPYC).", "Our DFT code, r²SCAN DFPT Γ-point phonons, permittivity and Born charges with their ground state (7 atoms, 100 k-points, 600-point k-mesh for the density and further k-points of its own for the field's response): 76 s on 16 vCPUs (Intel Xeon).", "pydefect, finite-size charge corrections, 9 runs: 2 to 4 s each on 4 vCPUs, summing to 22 s.", "Our DFT code, DD-RSH-CAM single point of the perfect supercell for the step to the valence-band top (56 atoms, 1 k-point): 1.8 min on 16 vCPUs (Intel Xeon).", "Our DFT code, DD-RSH-CAM single point with band edges for the step to the valence-band top (7 atoms, 75 k-points): 67 s on 16 vCPUs (Intel Xeon).", "Our DFT code, DD-RSH-CAM single point of a supercell, 4 runs (1 k-point): from 13 min (55 atoms) to 32 min (55 atoms, spin-polarised) on 4 vCPUs (Intel Xeon), summing to 75 min.", "Its runs, timed or not, include those on the perfect crystal, and the semilocal search for the defect's structures."]}}